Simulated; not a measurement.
{"formula": "Zr4ZnIn", "space_group": "C2/m", "property": "orbital make-up of the electronic states", "method": {"name": "r²SCAN, with Löwdin's projections of the states", "program": "our DFT code", "known_error": "In our tests on 61 crystals, our DFT code and VASP agreed within 0.05 eV on a centre and 1 point on a share nine times in ten, but another choice of orbitals often changes a share by 10 to 60% of itself, and typically moves a centre by 0.1 eV, or by 0.3 for an early metal's d and 0.7 for a metal's p."}, "notes": ["Our DFT code projects the states on free atoms' orbitals, made orthogonal by Löwdin's method, and our own script averages over energy, so counts and shares are approximate.", "A shell's centre is the mean energy of the middle 80% of its filled states, over all its element's atoms, and its marks are the means around their 10% and 90% points. Its count includes its share of the bonds, so a formally empty shell has one too.", "In our tests against measurement (in arXiv:1505.05245 and arXiv:2007.11150), r²SCAN put the d states of Zn and Cd 1.6 to 3.2 eV too high.", "Energies are from the Fermi level, and states are counted down to −17 eV. A shell may have gaps between its marks, so its centre is a mean and needn't be a level. Weight in a distant band can pull a mark far out, and the centre too.", "Densities of states are of both spins, and are converged to about 5%, except beside narrow peaks and in dips. Those at the Fermi level are averaged over about 0.1 eV, so beside a steep edge they take in its tail.", "The rest of the states lies in shells that aren't named, such as most elements' outer s, or in no orbital, as between the atoms. Most metals' empty p shells aren't projected on, so their neighbours' counts and shares take in part of that weight.", "These states are calculated without spin–orbit coupling, which would split In 5p."], "caution": "The crystal's structure or ground state is in some doubt; see the notes after the results.", "values": {"filled_shells": {"Zr 4d": {"electrons_per_atom": 3.2, "centre_eV": -1.24, "lower_mark_eV": -3.6, "upper_mark_eV": -0.3}, "Zn 3d": {"electrons_per_atom": 9.9, "centre_eV": -7.04, "lower_mark_eV": -7.1, "upper_mark_eV": -6.9}, "In 5s": {"electrons_per_atom": 1.2, "centre_eV": -5.99, "lower_mark_eV": -7.3, "upper_mark_eV": -3.1}, "In 5p": {"electrons_per_atom": 2.5, "centre_eV": -2.17, "lower_mark_eV": -4.6, "upper_mark_eV": -0.4}}, "states_at_the_fermi_level_per_eV_per_atom": 0.73, "mean_states_per_eV_per_atom_in_ranges_from_the_fermi_level": {"−1.5 to 0 eV": 1.14, "−0.3 to 0 eV": 1.09, "0 to 0.3 eV": 0.65, "0 to 1.5 eV": 0.77}, "shares_at_the_fermi_level_percent": {"Zr 4d": 73, "In 5p": 10, "In 5s": 1, "the rest": 16}, "states_at_the_fermi_level_per_eV_per_atom_of_its_element": {"Zr 4d": 0.8, "Zn 3d": 0.013, "In 5s": 0.025, "In 5p": 0.45}}, "structure": {"cell": {"a": 10.616, "b": 3.848, "c": 6.614, "beta": 108.06}, "sites": [["Zr", "4i", 0.3368, 0, 0.6793], ["Zr", "4i", 0.3428, 0, 0.1591], ["Zn", "2a", 0, 0, 0], ["In", "2c", 0, 0, 0.5]], "relaxed_in": "r²SCAN", "starting_structure": "a calculated one from the Alexandria database"}, "ground_state": {"method": "r²SCAN", "program": "our DFT code", "energy_above_hull_meV_per_atom": 86, "magnetic_order": "none"}, "notes_on_the_results": {"notes": ["Within 1.5 eV of the Fermi level the density of states, per eV and atom and averaged over about 0.1 eV, is highest (1.63) at −0.50 eV. It stays above half of that from −1.68 to −0.03 eV, which reaches beyond those 1.5 eV. Within 1.5 eV of the Fermi level it is lowest (0.57) at +0.35 eV.", "The remaining notes are on the crystal's structure and ground state.", "Started from a learned potential's guess instead, DFT relaxes the crystal into another form, with space group C2/m and 21.74 Å³ per atom, which is 20 meV per atom lower, and which the energy above the hull doesn't count."]}, "run_times": {"this_property": ["Our DFT code, r²SCAN single point with density of states (6 atoms, 600 k-points, 3,564-point k-mesh for the density of states): 66 s on 16 vCPUs (Intel Xeon)."]}}